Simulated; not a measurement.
{"formula": "Ba2Hf7O16", "space_group": "R-3", "property": "lattice thermal conductivity", "of": {"temperature_K": 300}, "method": {"name": "the phonons' Boltzmann equation with three-phonon, four-phonon and isotope scattering, and wave-like tunnelling between branches, on forces from r²SCAN", "program": "The DFT code, phono3py 4.13 and FourPhonon 1.3, with our own scripts for the force constants", "known_error": "In our test of r²SCAN near 300 K on 44 crystals that are bonded in three dimensions, it lay typically 13% above single crystals' measured values and 50% above polycrystals', and one in ten was off by a factor of 2."}, "notes": ["The crystal is taken as perfectly ordered, and any mixing of its elements on one kind of site, as in a solid solution, would usually lower the conductivity, and greatly if their masses differ widely.", "The conductivity is a mean over directions, for the perfect lattice as it is at 0 K, whether or not that survives to this temperature.", "The force constants were fitted to the forces in 56 randomly displaced supercells, with Born charges found by perturbation theory with r²SCAN.", "The strongest bonds set the cubic forces' share, which says little of a loosely held atom.", "The carriers' medians are weighted by the heat that each mode carries, and that of the free path needn't be the product of the other two. These medians follow whichever modes still carry the heat, so more scattering can raise them.", "Branches are counted from the lowest at each wavevector.", "The phonons' mesh has 225 wavevectors, and a listed mode's share of the heat is that of all its equivalent wavevectors together. The modes nearest Γ also stand for the longer waves that the mesh misses, so their shares, and those of the lowest frequencies, depend on the mesh.", "Tunnelling between branches is in the conductivity, and is left out of the shares of the heat and of the medians.", "An element's sites are numbered in the order in which the structure lists them.", "Wavevectors q are in the reciprocal axes of the conventional cell.", "The values leave out spin–orbit coupling.", "The remaining notes are on the crystal's structure and ground state.", "The gap in r²SCAN is typically 20 to 30% too narrow, by our tests."], "values": {"conductivity_W_per_m_K": 4.7, "conductivity_by_axis_W_per_m_K": {"a": 3.9, "b": 3.9, "c": 6.1}, "isotopically_pure_conductivity_W_per_m_K": 4.7, "conductivity_in_100_nm_grains_W_per_m_K": 3.3, "conductivity_by_axis_within_one_100_nm_grain_W_per_m_K": {"a": 3.0, "b": 3.0, "c": 3.8}, "frequency_below_which_heat_is_carried_in_100_nm_grains_cm-1": {"50%": 70, "90%": 191}, "percent_of_heat_by_the_lowest_three_branches_in_100_nm_grains": 59, "lattice_thermal_diffusivity_mm2_per_s": 1.9, "isochoric_heat_capacity_MJ_per_m3_K": 2.52, "heat_carriers": {"median_free_path_nm": 30, "median_speed_km_per_s": 2.9, "median_lifetime_ps": 8.7, "percent_of_heat_capacity_that_carries_half_the_heat": 0.62}, "frequency_below_which_heat_is_carried_cm-1": {"50%": 58, "90%": 155}, "percent_of_heat_by_frequency_cm-1": {"0 to 50": 42, "50 to 100": 35, "100 to 150": 12, "150 to 200": 5, "200 to 250": 1, "250 to 300": 1, "over 300": 4}, "percent_of_heat_by_branch": {"1": 15, "2": 32, "3": 24, "4": 3, "5": 2, "6": 1, "7 to 75": 23}, "modes_that_carry_the_most_heat": [{"branch": 3, "at": "q = (0, 0, 1/3)", "equivalent_wavevectors": 2, "frequency_cm-1": 26, "speed_km_per_s": 6.3, "lifetime_ps": 140, "percent_of_heat": 9.2}, {"branch": 2, "at": "q = (1/5, 0, 0)", "equivalent_wavevectors": 6, "frequency_cm-1": 39, "speed_km_per_s": 3.1, "lifetime_ps": 39, "percent_of_heat": 6.9}, {"branch": 2, "at": "q = (0, 1/5, 1/3)", "equivalent_wavevectors": 6, "frequency_cm-1": 41, "speed_km_per_s": 3.0, "lifetime_ps": 27, "percent_of_heat": 4.1}, {"branch": 3, "at": "q = (0, 0, 2/3)", "equivalent_wavevectors": 2, "frequency_cm-1": 52, "speed_km_per_s": 6.1, "lifetime_ps": 46, "percent_of_heat": 3.6}, {"branch": 2, "at": "q = (1/5, 0, 1/3)", "equivalent_wavevectors": 6, "frequency_cm-1": 40, "speed_km_per_s": 3.0, "lifetime_ps": 21, "percent_of_heat": 3.0}, {"branch": 1, "at": "q = (0, 0, 1/3)", "equivalent_wavevectors": 2, "frequency_cm-1": 14, "speed_km_per_s": 3.3, "lifetime_ps": 170, "percent_of_heat": 3.0}, {"branch": 2, "at": "q = (0, 0, 1/3)", "equivalent_wavevectors": 2, "frequency_cm-1": 14, "speed_km_per_s": 3.3, "lifetime_ps": 170, "percent_of_heat": 3.0}, {"branch": 3, "at": "q = (1/5, 0, 1/3)", "equivalent_wavevectors": 6, "frequency_cm-1": 70, "speed_km_per_s": 5.0, "lifetime_ps": 7.0, "percent_of_heat": 2.8}], "heat_capacity_weighted_anharmonic_linewidth_percent_of_frequency": 2.7, "cubic_forces_at_classical_thermal_displacements_percent_of_harmonic": 13, "four_phonon_percent_of_heat_carrying_phonons_scattering": 7, "tunnelling_percent_of_conductivity": 14}, "structure": {"cell": {"a": 6.437, "c": 27.028}, "sites": [["Ba", "6c", 0, 0, 0.3339], ["Hf", "3a", 0, 0, 0], ["Hf", "18f", 0.0028, 0.3672, 0.8835], ["O", "6c", 0, 0, 0.2337], ["O", "6c", 0, 0, 0.4328], ["O", "18f", 0.0053, 0.2677, 0.9549], ["O", "18f", 0.0126, 0.285, 0.1373]], "relaxed_in": "r²SCAN", "starting_structure": "a calculated one from the Materials Project"}, "ground_state": {"method": "r²SCAN", "program": "dft", "energy_above_hull_meV_per_atom": 46, "magnetic_order": "none"}, "notes_on_the_results": {"notes": ["The conductivity would be 7% higher without four-phonon scattering, and unchanged in the relaxation-time approximation.", "Our own correction for the longest sound waves, which phono3py's mesh samples poorly, has taken 3% off the conductivity.", "The grains' walls are taken to scatter every phonon. The conductivity in grains includes 0.65 W/(m K) of tunnelling, which was calculated again with the walls' scattering added to the modes' widths. The values by axis within one grain include tunnelling.", "Tunnelling isn't calculated again for the mean values without four-phonon scattering and with one isotope of each element, but is held at 0.65 W/(m K).", "By the fitted force constants, the lowest optical mode at Γ is 88 cm⁻¹, moving the atoms mostly perpendicular to c, with 55% of its kinetic energy on Ba and 39% on Hf (26% on Hf2 and 13% on Hf1); and the lowest mode of the waves that double the cell, at q = (0, 0, 3/2), is 54 cm⁻¹, moving the atoms mostly perpendicular to c, with 87% of its kinetic energy on Hf (87% on Hf2) and 13% on O. A mode can be low because its atoms are heavy, so these shares needn't show which atom is held most loosely.", "A separate calculation of its harmonic spectrum, by frozen waves, found no imaginary mode at its own wavevectors."]}, "run_times": {"this_property": ["Drawing of randomly displaced supercells: 3 s on 4 vCPUs (AMD EPYC).", "r²SCAN single point, 57 runs: from 24 s (75 atoms, 4 k-points) to 3.5 min (125 atoms, 6 k-points) on 4 vCPUs, summing to 68 min.", "r²SCAN single point, 3 runs: from 10 s (75 atoms, 4 k-points) to 35 s (125 atoms, 4 k-points) on 16 vCPUs (AMD EPYC), summing to 70 s.", "r²SCAN DFPT permittivity and Born charges with their ground state (25 atoms, 32 k-points, further k-points of its own for the field's response): 28 s on 4 vCPUs (AMD EPYC 9R45).", "phono3py and FourPhonon, phonon Boltzmann transport with three-phonon scattering and randomly sampled four-phonon processes, after a fit of force constants to given forces (25 atoms, 225 three-phonon q-points): 6.8 min on 16 vCPUs (AMD EPYC).", "Together these used 6.7 vCPU-hours."]}}